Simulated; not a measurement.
{"formula": "Sr2PdO4", "space_group": "Pbam", "property": "refractive index and optical absorption", "method": {"name": "r²SCAN by independent particles, moved to HSE06's gap, without excitons, local fields, phonons or spin–orbit coupling", "program": "dft", "known_error": "In our tests on 54 crystals with direct gaps over 1.2 eV, it missed the refractive index measured below the gap by 3% on average, while Abbe numbers were about a quarter too high, and absorption near the edge was often only half the measured."}, "notes": ["The onsets share the error of HSE06's gap. We have no test on such crystals, and in our tests on nine compounds of Pd, Pt or Ir without moments, none an oxide, fluoride or chloride, HSE06 missed the measured gap by 0.3 eV on average, either way.", "Coordinates of k are in the reciprocal axes of the conventional cell."], "caution": "Some of these results are doubtful; see the notes after them.", "values": {"refractive_index_at_long_wavelengths": 2.3, "electronic_permittivity": 5.28, "refractive_index_at_589_nm": 2.48, "refractive_index_at_589_nm_by_polarisation": {"along a": 2.42, "along b": 2.34, "along c": 2.67}, "birefringence_at_long_wavelengths": 0.266, "birefringence_at_589_nm": 0.332, "abbe_number": null, "onset_of_direct_absorption_at_1_per_μm_eV": 2.45, "onset_above_band_gap_eV": 0.28, "onset_of_direct_absorption_at_10_per_μm_eV": 3.42, "direct_absorption_at_589_nm_per_μm": 0, "efficiency_of_an_ideal_solar_cell_0.5_μm_thick_by_direct_absorption_percent": 11.8}, "structure": {"cell": {"a": 6.094, "b": 9.835, "c": 3.312}, "sites": [["Sr", "4g", 0.0792, 0.3188, 0], ["Pd", "2b", 0, 0, 0.5], ["O", "4g", 0.1968, 0.0504, 0], ["O", "4h", 0.1292, 0.8112, 0.5]], "relaxed_in": "r²SCAN", "starting_structure": "a calculated one from the Open Quantum Materials Database"}, "ground_state": {"method": "r²SCAN", "program": "dft", "energy_above_hull_meV_per_atom": 80, "magnetic_order": "none"}, "notes_on_the_results": {"notes": ["Every transition is moved up by 1.36 eV, which makes the least direct gap 2.41 eV, as in HSE06. The band gap in HSE06 is 2.17 eV, and without phonons nothing is absorbed between the two.", "The transition across r²SCAN's least direct gap, at the zone-boundary point k = (0, 0, 0.5), is forbidden or nearly so: its Kane energy 2|p|²/m is under 0.01 eV. No transition at that point up to 3.0 eV higher has a mean Kane energy of 1 eV.", "Some polarisation reaches 1 per μm at 2.43 eV, and at 2.55 eV all of them do, a spread of 0.13 eV. By axis, it is first reached at 2.44 eV along a, 2.43 eV along b and 2.55 eV along c.", "Up to 9 eV, the mean ε₂, smoothed, has peaks of 1.1 at 2.7 eV, 5.5 at 3.9 eV, 7.4 at 4.8 eV and 9.6 at 6.0 eV.", "The mean index rises by 0.2346 from 656 to 486 nm, for an Abbe number of 6.3, which doesn't count, since the crystal absorbs at or near those wavelengths.", "Sunlight (AM1.5G) offers 11.1 mA/cm² above the band gap of 2.17 eV, of which a film 500 nm thick on a mirror, with no reflection at its front, absorbs 6.9 by direct transitions. With only the radiative loss of a perfect absorber with that gap, a film's efficiency would be 11.8%. That is as uncertain as the absorption near the edge.", "The shift exceeds the gap that it corrects, so the strength of the absorption near the edge is uncertain.", "The remaining notes are on the crystal's structure and ground state.", "In our tests on compounds of Rh, Ir, Pd, Pt or Au with oxygen or a halogen, so narrow a gap in r²SCAN was typically 45 to 65% narrower than HSE06's, which may itself be too wide."]}, "run_times": {"this_property": ["HSE06 single point with band energies (14 atoms, 72 k-points, bands at 6 k-points): 34 s on 16 vCPUs (AMD EPYC).", "r²SCAN single point with independent-particle optics, 2 runs (14 atoms, 162 k-points): 24 s (1 k-point for the optics, 49 empty bands) and 5.2 min (73 empty bands) on 4 vCPUs (AMD EPYC).", "Together these used 31 vCPU-minutes."]}}